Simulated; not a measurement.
{"formula": "Nb2V2CoNi", "space_group": "Amm2", "property": "magnetic moments under pressure", "method": {"name": "r²SCAN, from cells of slightly less and more volume with the shape and atoms relaxed, at 0 K", "program": "dft", "known_error": "In our tests of r²SCAN on three strongly magnetic metals, the net moment's fall with pressure was within 12% of the measured one in two of them, but three times too small in YFe₂, and in 29 crystals whose d ln m/d ln V was 1 or more, another meta-GGA found no magnetic order in half, and typically differed by a factor of two in the rest."}, "notes": ["The remaining notes are on the crystal's structure and ground state.", "r²SCAN puts the magnetic metals Cr, Fe and Co too low in energy beside many of their compounds, so one that has been made can seem unstable, most of all where that element is among its competing phases.", "r²SCAN can give a metal moments that are too large, or that the real one lacks, and can choose the wrong order."], "structure": {"cell": {"a": 8.001, "b": 4.906, "c": 8.471}, "sites": [["Nb", "4c", 0.1943, 0, 0], ["Nb", "4c", 0.3141, 0, 0.3337], ["V", "2a", 0, 0, 0.4909], ["V", "2b", 0.5, 0, 0.8107], ["V", "4d", 0, 0.2479, 0.2463], ["Co", "4c", 0.2547, 0, 0.6615], ["Ni", "4e", 0.5, 0.2449, 0.0624]], "relaxed_in": "r²SCAN", "starting_structure": "a calculated one, made by putting other elements into a structure from the Materials Project or the Crystallography Open Database and relaxing it with the learned potential PET-OMat"}, "values": {"log_moment_slope_with_log_volume": 6.9, "hydrostatic_bulk_modulus_GPa": 194}, "ground_state": {"method": "r²SCAN", "program": "dft", "energy_above_hull_meV_per_atom": 24, "magnetic_order": "antiferromagnetic"}, "notes_on_the_results": {"notes": ["With 2% less and more volume (steps of 0.02 in ln V), and the shape and atoms relaxed, in the same magnetic order, the pressure changes by +4.06 and −3.71 GPa, which is a bulk modulus of 194 GPa. Each 1% of volume changes a by 0.25%, b by 0.35% and c by 0.39%.", "The integral of the spin density's size, which is 0.37 μB per atom, changes by −14.18% when squeezed and by +13.40% when stretched, so d ln m/d ln V is 6.90."]}, "run_times": {"this_property": ["r²SCAN relaxation in a fixed cell, 6 runs (24 atoms, 300 k-points, spin-polarised): from 5.1 min to 8.8 min (both of those: 4 steps) on 16 vCPUs (Intel Xeon), summing to 40 min."]}}